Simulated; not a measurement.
{"formula": "Sr2Pd2Cu", "space_group": "C2/c", "property": "electric field gradients and quadrupole couplings", "method": {"name": "r²SCAN", "program": "our DFT code", "known_error": "In our tests on 74 crystals, 83 quadrupole couplings of various elements lay typically 10% from the measured ones, and within 25% four times in five, though small ones can be far off."}, "notes": ["The gradients are for atoms at rest. Vzz is the tensor's principal value of largest size. A coupling is the size of eQVzz/h, for the isotope's tabulated quadrupole moment Q (Stone, IAEA, INDC(NDS)-0833, 2021).", "The gradient at Pd is what is left of large parts that cancel. In our repeats of gradients over 0.3 × 10²¹ V/m² that passed our other checks, our DFT code's and VASP's sizes differed by over a quarter at 3 of 36 sites of Pd and 12 of 55 of Pt."], "caution": "Some of these results are doubtful; see the notes after them.", "values": {"sites": {"Sr": {"Vzz_1e21_V_per_m2": 6.05, "asymmetry": 0.6, "isotope": "87Sr", "quadrupole_coupling_size_MHz": 44.6, "highest_NQR_line_MHz": 7.22}, "Pd": {"Vzz_1e21_V_per_m2": 12.3, "asymmetry": 0.92, "isotope": "105Pd", "quadrupole_coupling_size_MHz": 196, "highest_NQR_line_MHz": 52.6}, "Cu": {"Vzz_1e21_V_per_m2": -4.07, "asymmetry": 0.32, "Vzz_axis": "at 23° to its shortest bond (to Pd)", "isotope": "63Cu", "quadrupole_coupling_size_MHz": 21.7, "highest_NQR_line_MHz": 11.0}}}, "structure": {"cell": {"a": 9.946, "b": 5.816, "c": 8.215, "beta": 103.21}, "sites": [["Sr", "8f", 0.1514, 0.1334, 0.1526], ["Pd", "8f", 0.1251, 0.3721, 0.5036], ["Cu", "4e", 0, 0.6227, 0.25]], "relaxed_in": "r²SCAN", "starting_structure": "a calculated one from the Alexandria database"}, "ground_state": {"method": "r²SCAN", "program": "our DFT code", "energy_above_hull_meV_per_atom": 9, "magnetic_order": "none"}, "notes_on_the_results": {"notes": ["By Löwdin's projections, Cu's d orbitals hold 9.78 electrons, and dxy + dx²−y² − (dxz + dyz)/2 − dz² is +0.02, with z along the axis of Vzz. These counts move charge from anions to cations, so they compare only between sites with like neighbours, and to about 0.03 electron. A positive imbalance makes Vzz more positive, but uneven p orbitals, which aren't counted, often outweigh it.", "At Sr and Pd, a coarser mesh of k-points may change the gradient by up to a quarter, or by 0.04 × 10²¹ V/m² where it is small.", "Where the asymmetry is near 1, Vzz's sign and axis say little.", "The remaining notes are on the crystal's structure and ground state.", "Another structure of this formula, one from Alexandria in space group Immm, lies 8 meV per atom below the crystal."]}, "run_times": {"this_property": ["Our DFT code, r²SCAN single point with electric field gradients, 2 runs (10 atoms): 22 s (810 k-points) and 38 s (1,764 k-points) on 16 vCPUs (AMD EPYC).", "Our DFT code, r²SCAN single point (10 atoms, 405 k-points): 16 s on 16 vCPUs (AMD EPYC).", "Together these used 20 vCPU-minutes."]}}